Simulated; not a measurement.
{"formula": "Sr3ZnNb2O9", "space_group": "P-3m1", "property": "refractive index and optical absorption", "method": {"name": "r²SCAN by independent particles, moved to HSE06's gap, without excitons, local fields, phonons or spin–orbit coupling", "program": "dft", "known_error": "In our tests on 54 crystals with direct gaps over 1.2 eV, it missed the refractive index measured below the gap by 3% on average, while Abbe numbers were about a quarter too high, and absorption near the edge was often only half the measured."}, "notes": ["The onsets share the error of HSE06's gap. In our tests on 35 oxides of early transition metals to which it gave over 4 eV, HSE06's gap was always wider than the measured one, mostly an edge of absorption, by 1.0 eV on average.", "Coordinates of k are in the reciprocal axes of the conventional cell.", "The remaining notes are on the crystal's structure and ground state.", "In a wide-gap oxide of Ti, V, Nb, Ta, Mo or W, the gap in r²SCAN is typically 0 to 15% below the measured edge of absorption, by our tests."], "structure": {"cell": {"a": 5.671, "c": 6.971}, "sites": [["Sr", "1a", 0, 0, 0], ["Sr", "2d", "1/3", "2/3", 0.3349], ["Zn", "1b", 0, 0, 0.5], ["Nb", "2d", "1/3", "2/3", 0.8208], ["O", "3e", 0.5, 0, 0], ["O", "6i", 0.1697, 0.8303, 0.6733]], "relaxed_in": "r²SCAN", "starting_structure": "a calculated one from the Materials Project"}, "values": {"refractive_index_at_long_wavelengths": 2.07, "electronic_permittivity": 4.28, "refractive_index_at_589_nm": 2.12, "refractive_index_at_589_nm_by_polarisation": {"across c": 2.13, "along c": 2.11}, "birefringence_at_long_wavelengths": 0.02, "birefringence_at_589_nm": 0.022, "abbe_number": 30, "onset_of_direct_absorption_at_1_per_μm_eV": 4.67, "onset_above_band_gap_eV": 0.32, "onset_of_direct_absorption_at_10_per_μm_eV": 4.92, "direct_absorption_at_589_nm_per_μm": 0, "efficiency_of_an_ideal_solar_cell_0.5_μm_thick_by_direct_absorption_percent": 0.0}, "ground_state": {"method": "r²SCAN", "program": "dft", "energy_above_hull_meV_per_atom": 0, "magnetic_order": "none"}, "notes_on_the_results": {"notes": ["Every transition is moved up by 1.05 eV, which makes the least direct gap 4.63 eV, as in HSE06. The band gap in HSE06 is 4.35 eV, and without phonons nothing is absorbed between the two.", "The transition across r²SCAN's least direct gap, at a point near k = (0.06, 0, 0.35), is weak: its Kane energy 2|p|²/m is 0.12 eV, as a mean over polarisations (0.18 across c and 0.00 along c). The first transition at that point whose mean Kane energy is 1 eV or more lies 1.30 eV higher.", "The polarisations' onsets lie close together: their spread, from where one reaches 1 per μm to where all do, is 0.03 eV.", "Up to 12 eV, the mean ε₂, smoothed, has peaks of 6.9 at 6.3 eV and 6.4 at 9.6 eV."]}, "run_times": {"this_property": ["HSE06 single point with band energies (15 atoms, 36 k-points, bands at 5 k-points): 11 s on 16 vCPUs (AMD EPYC).", "r²SCAN single point with independent-particle optics, 2 runs (15 atoms, 100 k-points): 13 s (1 k-point for the optics, 51 empty bands) and 7.1 min (69 empty bands) on 4 vCPUs (AMD EPYC).", "Together these used 32 vCPU-minutes."]}}